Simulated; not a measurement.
{"material": "amorphous Hf₆₀Y₂₇Al₁₃ oxide", "family": "amorphous high-κ oxides", "design": {"base": "Hf", "second": "Al", "second_percent": 13, "third": "Y", "third_percent": 27, "fourth": null, "fourth_percent": 0, "nitrogen": 0}, "nominal_atomic_percent": {"Al": 4.64, "Hf": 21.43, "O": 64.29, "Y": 9.64}, "method": "One cell of this glass, which learned potentials quenched from the melt and DFT then relaxed. One cell's values scatter about the glass's. Springs kept the hot anions from pairing. So fast a quench leaves more disorder than a real glass has, and the composition may really crystallise or unmix. VASP then calculated the cells in r²SCAN+rVV10 at one k-point, without spin. A cell counts as relaxed if no force is over 0.15 eV/Å. A learned potential proposes how the ions follow a strain or a field, and directions in which it slides are pinned. That can leave one cell's modulus a fifth too high. The moduli are Voigt's averages, an upper bound. Neighbours are counted within 1.32 times the cation's usual distance to its three nearest anions, and their means are over the cations. The mean bond length averages each kind of bond's median. The formation energy is from the elements' crystals and molecules, whose runs had their own cutoff and k-meshes, with no correction. The electrons' responses are plain r²SCAN's. The spectrum is of independent electrons on a finer mesh, with the empty bands raised by HSE06's shift. Tauc's line is fitted where α is 30,000 to 200,000 per cm, and no gap is given where it ends well below the cells' lowest transitions. The index is at 633 nm, from ε∞ in a finite field, with that spectrum's dispersion.", "check_against_measurements": {"summary": "Against measurements on dense films and bulk glasses of oxides and oxynitrides, this method's mean error, and its root-mean-square error in a change, were: density 1% low and 5% (45 cases); Young's modulus 18% low and 21% (29 cases); index 1% high and 3% (34 cases); dielectric constant κ 3% low and 37% (76 cases); Tauc gap 13% low and 23% (31 cases, and 1 with no value). Over amorphous materials of all sorts, they were 1% high and 2% for 50 bond lengths, and 1% high and 13% for 53 coordination numbers. No formation energy or thermal conductivity was compared.", "properties": {"density": {"bar": "met", "least_change_taken_as_resolved": "12%"}, "Young's modulus": {"bar": "missed, with an error in a change of 21% (23% among films), against a bar of 11% and 64% for predicting no change", "least_change_taken_as_resolved": "26%"}, "refractive index": {"bar": "missed, with an error in a change of 4.1% among films, against a bar of 3.5% and 19% for predicting no change", "least_change_taken_as_resolved": "7%"}, "dielectric constant κ": {"bar": "missed, with an error in a change of 37% (45% among films), against a bar of 15% and 90% for predicting no change", "least_change_taken_as_resolved": "57%"}, "Tauc gap": {"bar": "missed, with an error in a change of 23%, against a bar of 9% and 39% for predicting no change", "least_change_taken_as_resolved": "26%"}, "mean bond length": {"bar": "missed, with an error in a change of 2.7% among films, against a bar of 2% and 22% for predicting no change", "least_change_taken_as_resolved": "4%"}, "mean coordination number": {"bar": "missed, with an error in a change of 13% (15% among films), against a bar of 10% and 69% for predicting no change", "least_change_taken_as_resolved": "17%"}}}, "atoms_in_the_cell": {"Al": 4, "Hf": 21, "O": 63, "Y": 10}, "density_g_per_cm3": 7.591, "youngs_modulus_gpa": 144.943, "mean_coordination": 6.143, "mean_bond_length_angstrom": 2.127, "formation_energy_ev_per_atom": -3.748, "static_dielectric_constant": 16.203, "refractive_index": 2.006, "tauc_gap_ev": 5.679, "bulk_modulus_gpa": 109.801, "shear_modulus_gpa": 56.619, "electronic_dielectric_constant": 3.918, "hse06_gap_between_levels_at_gamma_ev": 5.802, "failures": [], "structure_from_the_learned_potential": {"cubic_cell_side_angstrom": 10.853, "positions_angstrom": {"Al": [[1.517, 9.202, 8.506], [7.358, 9.697, 9.125], [3.497, 7.324, 8.045], [7.97, 2.262, 4.166]], "Hf": [[4.658, 8.348, 10.736], [9.921, 8.735, 3.034], [8.711, 1.903, 8.623], [3.58, 1.039, 0.671], [0.504, 1.159, 3.231], [0.523, 5.083, 3.635], [2.605, 9.57, 2.818], [2.572, 10.366, 5.965], [2.862, 4.759, 6.701], [9.196, 3.032, 1.017], [0.511, 7.688, 5.784], [5.916, 3.205, 1.463], [8.649, 5.21, 6.093], [9.654, 7.836, 9.007], [6.405, 8.104, 3.638], [3.967, 6.272, 2.259], [6.284, 7.408, 6.935], [10.723, 2.508, 5.904], [0.018, 4.607, 8.681], [1.638, 1.637, 9.083], [5.437, 0.363, 4.506]], "O": [[6.135, 9.646, 10.357], [9.096, 10.291, 2.068], [1.214, 0.847, 5.316], [9.544, 1.16, 6.862], [4.326, 0.663, 6.279], [7.832, 8.525, 7.834], [2.881, 8.408, 9.531], [0.442, 8.919, 9.936], [8.119, 7.728, 2.703], [2.341, 5.11, 2.727], [7.018, 2.94, 8.419], [1.742, 0.564, 10.735], [10.73, 1.84, 1.505], [10.119, 4.297, 5.054], [9.709, 9.073, 5.02], [3.835, 3.885, 5.228], [3.786, 9.844, 1.058], [1.565, 8.993, 4.664], [7.148, 5.648, 7.465], [3.649, 3.023, 1.145], [10.559, 7.619, 1.458], [9.668, 1.725, 4.238], [4.106, 3.724, 7.949], [8.221, 6.751, 10.034], [7.631, 4.414, 1.0], [1.971, 10.835, 7.906], [5.522, 4.125, 10.568], [1.112, 3.026, 3.979], [2.486, 8.466, 7.044], [6.235, 10.019, 3.032], [4.837, 6.904, 3.978], [9.484, 3.64, 7.403], [8.458, 1.421, 10.735], [2.513, 7.731, 2.159], [10.173, 4.632, 2.032], [1.362, 3.579, 9.791], [8.836, 9.512, 10.022], [4.447, 6.374, 6.653], [3.837, 9.935, 4.342], [3.696, 1.692, 9.565], [9.376, 3.801, 9.899], [1.563, 5.91, 5.545], [3.622, 6.343, 0.205], [5.13, 4.597, 2.745], [5.174, 7.709, 8.702], [7.71, 2.274, 2.387], [7.291, 0.326, 8.191], [2.463, 5.881, 8.439], [0.676, 10.07, 2.439], [7.271, 6.593, 5.167], [5.607, 1.347, 0.69], [5.492, 7.62, 1.585], [10.576, 1.254, 9.254], [10.811, 6.264, 9.807], [10.845, 8.756, 7.505], [1.275, 3.391, 7.192], [6.362, 9.031, 5.555], [7.245, 0.948, 5.123], [10.488, 6.856, 4.093], [7.498, 3.774, 4.994], [9.998, 6.293, 7.252], [5.183, 1.954, 3.412], [2.562, 0.941, 2.603]], "Y": [[1.461, 7.286, 0.182], [5.628, 4.977, 4.879], [3.218, 3.069, 3.306], [8.852, 6.307, 1.213], [10.434, 10.74, 0.219], [5.222, 1.847, 8.006], [7.2, 10.818, 1.191], [3.481, 4.312, 9.996], [7.236, 4.815, 9.521], [8.396, 10.248, 6.232]]}}, "structure_relaxed_by_dft": {"cubic_cell_side_angstrom": 10.797, "positions_angstrom": {"Al": [[1.504, 9.163, 8.528], [7.311, 9.659, 9.066], [3.458, 7.269, 8.02], [7.939, 2.299, 4.148]], "Hf": [[4.634, 8.296, 10.701], [9.899, 8.658, 3.08], [8.677, 1.932, 8.559], [3.558, 1.05, 0.647], [0.475, 1.152, 3.189], [0.47, 5.085, 3.594], [2.596, 9.545, 2.772], [2.544, 10.28, 5.938], [2.841, 4.732, 6.654], [9.115, 3.011, 0.986], [0.48, 7.639, 5.846], [5.887, 3.188, 1.44], [8.74, 5.385, 5.846], [9.583, 7.794, 8.981], [6.383, 8.05, 3.569], [3.981, 6.216, 2.262], [6.241, 7.421, 6.867], [10.705, 2.461, 5.899], [0.019, 4.618, 8.657], [1.624, 1.66, 8.996], [5.407, 0.339, 4.508]], "O": [[6.095, 9.59, 10.294], [9.075, 10.183, 2.066], [1.23, 0.823, 5.244], [9.517, 1.127, 6.845], [4.273, 0.635, 6.273], [7.791, 8.504, 7.767], [2.861, 8.352, 9.503], [0.433, 8.798, 9.979], [8.119, 7.701, 2.622], [2.304, 5.129, 2.691], [7.012, 2.982, 8.247], [1.751, 0.534, 10.636], [10.659, 1.827, 1.463], [10.122, 4.188, 5.029], [9.668, 9.047, 5.027], [3.816, 3.865, 5.189], [3.821, 9.828, 1.05], [1.49, 8.859, 4.586], [7.188, 5.685, 7.277], [3.648, 3.038, 1.132], [10.72, 7.244, 1.867], [9.605, 1.676, 4.235], [4.164, 3.786, 7.88], [8.09, 6.778, 9.964], [7.57, 4.425, 0.975], [1.948, 10.77, 7.869], [5.524, 4.037, 10.444], [1.086, 3.028, 3.888], [2.435, 8.4, 7.018], [6.23, 9.985, 3.024], [4.788, 6.883, 3.978], [9.547, 3.616, 7.364], [8.392, 1.406, 10.656], [2.622, 7.734, 2.062], [10.058, 4.537, 2.057], [1.338, 3.576, 9.776], [8.786, 9.478, 9.966], [4.388, 6.348, 6.632], [3.789, 9.868, 4.32], [3.659, 1.765, 9.492], [9.284, 3.802, 9.834], [1.543, 5.884, 5.475], [3.661, 6.273, 0.182], [5.129, 4.559, 2.76], [5.143, 7.658, 8.655], [7.664, 2.255, 2.368], [7.237, 0.349, 8.145], [2.34, 5.853, 8.401], [0.667, 9.996, 2.385], [7.205, 6.667, 5.045], [5.582, 1.339, 0.648], [5.516, 7.562, 1.59], [10.522, 1.266, 9.207], [10.616, 6.204, 9.936], [10.789, 8.753, 7.526], [1.364, 3.279, 7.181], [6.299, 9.056, 5.512], [7.16, 1.058, 5.158], [10.043, 6.61, 4.475], [7.547, 3.877, 4.877], [10.006, 6.278, 7.311], [5.127, 1.902, 3.37], [2.535, 0.939, 2.552]], "Y": [[1.475, 7.138, 0.24], [5.626, 4.964, 4.911], [3.197, 3.058, 3.28], [8.844, 6.239, 1.152], [10.389, 10.703, 0.205], [5.224, 1.856, 7.959], [7.166, 10.75, 1.18], [3.479, 4.26, 9.938], [7.17, 4.84, 9.368], [8.321, 10.244, 6.184]]}}, "run_times": ["melt and quench on the learned potential PET-MAD-S 1.6 (with VASP's single points, to correct its pressure), 6 runs (98 atoms): 4,176 to 7,207 s each on 4 vCPUs (AMD EPYC, Intel Xeon).", "r²SCAN+rVV10 relaxation in VASP, 6 runs (98 atoms): 342 to 1,182 s each on 16 vCPUs (AMD EPYC).", "r²SCAN response to a field in VASP, 4 runs (98 atoms): 1,324 to 2,942 s each on 16 vCPUs (AMD EPYC).", "r²SCAN+rVV10 force constants in VASP, 4 runs (98 atoms): 681 to 911 s each on 16 vCPUs (AMD EPYC).", "r²SCAN+rVV10 elastic constants in VASP, 6 runs (98 atoms): 856 to 1,646 s each on 16 vCPUs (AMD EPYC, Intel Xeon).", "HSE06 levels in VASP, 4 runs (98 atoms): 235 to 375 s each on 16 vCPUs (AMD EPYC).", "r²SCAN optical spectrum in VASP, 4 runs (98 atoms): 577 to 1,163 s each on 16 vCPUs (AMD EPYC, Intel Xeon)."]}